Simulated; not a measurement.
{"formula": "Cr3Si", "space_group": "Pm-3n", "property": "surface energy and work function", "of": {"face": "(1 1 0)", "terminations": ["Si, with Cr at 0.80 Å beneath it as cut", "Cr, with Cr at 0.79 Å and Cr at 1.59 Å beneath it as cut"]}, "method": {"name": "r²SCAN on a slab", "program": "dft", "known_error": "In our r²SCAN tests on four faces of Fe and Ni, work functions were 0.25 to 1.0 eV too low, and Fe's mean surface energy matched measurement; other magnets' are untested."}, "notes": ["The slab was started in the crystal's magnetic order, and no other was tried at the face.", "The surface stress is rough: in our test on one face of a metal, it went from 0.8 to 1.9 N/m with the mesh and the thickness.", "The moments are sizes, for each element's outermost atoms, however deep those lie. Each is within a sphere whose radius is about 0.4 of its atom's shortest bond, so a change in that bond at the face changes the value by that alone.", "The cut breaks 41.7 Cr–Si (2.51 to 2.53 Å) and 34.7 Cr–Cr (2.25 to 2.76 Å) bonds per nm², for the two new faces together.", "The slab's two sides differ, so its energy and stress are their means, and any pair of numbers is in the order of the terminations.", "The slab is bare and stoichiometric. A learned potential (PET-OMat) chose its cut and starting positions, from which r²SCAN relaxed it, with its middle held. A reconstruction may have been missed, and no other thickness was tried.", "The remaining notes are on the crystal's structure and ground state.", "r²SCAN can give a metal moments that are too large, or that the real one lacks, and can choose the wrong order."], "caution": "The crystal's structure or ground state is in some doubt; see the notes after the results.", "structure": {"cell": {"a": 4.509}, "sites": [["Cr", "6c", 0.25, 0, 0.5], ["Si", "2a", 0, 0, 0]], "relaxed_in": "r²SCAN", "starting_structure": "a measured one from the Crystallography Open Database", "slab": {"atoms": 32, "thickness_A": 12.7, "surface_cell": {"a": 4.51, "b": 6.39, "gamma": 90.3}}}, "values": {"mean_surface_energy_J_per_m2": 2.57, "work_function_eV": [4.84, 4.05], "mean_tensile_surface_stress_averaged_over_directions_N_per_m": -1.8, "outer_atoms_move_out_from_slab_middle_A": [{"Si": -0.05}, {"Cr": 0.18}], "moment_within_spheres_of_topmost_atoms_μB": [{"Cr": 2.57}, {"Cr": 3.26}], "their_moment_within_spheres_in_the_crystal_μB": [{"Cr": 1.01}, {"Cr": 1.01}]}, "measured": ["Measured on Cr3Si (phase not stated): work function 3.23 eV (1400 K, thermionic emission)."], "ground_state": {"method": "r²SCAN", "program": "dft", "energy_above_hull_meV_per_atom": 0, "magnetic_order": "antiferromagnetic"}, "notes_on_the_results": {"notes": ["Another cut of this face gives 2.71 J/m², as the mean of its two sides.", "Another cut of this face gives 2.71 J/m².", "The remaining notes are on the crystal's structure and ground state.", "Learned potentials relaxed some other structures of this formula and put them higher, and DFT didn't calculate them, so one may still be lower.", "In its magnetic order, a distortion strains the crystal by up to 0.4%, which is averaged out in the structure that is given."]}, "run_times": {"this_property": ["The learned potential PET-OMat, first guess at the structure, which DFT may not use (8 atoms): 11 s on 4 vCPUs (Intel Xeon).", "The learned potential PET-OMat, screening and relaxations of candidate slabs, 3 runs (at most 96 atoms): from 54 s (1 face) to 2.1 min (8 faces) on 16 vCPUs, summing to 4.1 min.", "r²SCAN relaxation in a fixed cell, 7 runs (spin-polarised, cell with vacuum): from 10 min (24 atoms, 64 k-points, 6 steps) to 97 min (64 atoms, 24 k-points, 6 steps) on 16 vCPUs, summing to 4.7 h.", "r²SCAN single point, 12 runs (spin-polarised): from 4.1 min (8 atoms, 2,160 k-points) to 35 min (64 atoms, 45 k-points, cell with vacuum) on 16 vCPUs, summing to 2.6 h.", "r²SCAN single point (64 atoms, 60 k-points, spin-polarised, cell with vacuum): 20 min on 32 vCPUs (AMD EPYC).", "Together these used 130 vCPU-hours.", "These runs were for 7 cuts of its faces together."]}}